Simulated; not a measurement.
{"step": "SiClN(CH3)2* → SiN(CH3)2* + Cl*", "face": "ScSi(010)", "about": "Part of a network of reactions for the thermal atomic layer deposition of ScSi on itself. The slab was cut from the crystal at rev-vdW-DF2's lattice (a = 3.975, b = 9.870, c = 3.658 Å), and is 7.6 Å thick, with its lowest 50% of atoms held and Sc and Si outermost. In rev-vdW-DF2 it had the lowest surface energy of 26 endings of 9 low-index faces that aren't polar, each in its smallest cell, at chemical potentials midway between those of the film's equilibria with its two neighbouring solids. In rev-vdW-DF2's tests of this slab with Cl, CO and an adatom, a finer k-mesh than the energies' moved an energy of adsorption by up to 0.01 eV (0.6%), a wider cell (where the site was the same) by 0.007 eV (0.3%), and more held layers by 0.02 eV (1.1%), where the percentages are of those energies' mean size. Its low work function can bring the program's warning of density in the vacuum, but 7.5 Å more vacuum moved the energies of HN(CH₃)₂, CH₃ and Br by at most 0.001 eV (0.1% of their binding).", "method": "Plane-wave PAW DFT in our DFT code. rev-vdW-DF2 made the structures and vibrations, from starts that learned potentials proposed, and r²SCAN+rVV10, optB88-vdW and RPBE are single points on those structures. optB88-vdW is close kin to rev-vdW-DF2, so their agreement shows little, and RPBE has no dispersion, so it binds large fragments too weakly. A star marks what is adsorbed. Each fragment is alone in its cell on a clean face, where a film that grows is crowded and rough. Energies are electronic, with no zero-point energy unless they say so. The slab is Sc32Si32, with its lowest 32 atoms held, in a cell of 1.16 nm² by 25 Å, with a dipole correction. Its k-mesh is 2×2 shifted for structures and 3×3 for energies, which are extrapolated from a Gaussian smearing of 0.2 eV. Each energy had a search for lower electronic states. rev-vdW-DF2's also tested for a magnet, and the other methods have spin only where it found one. Wavenumbers are with the slab held still, so by the reduced mass the stretch of a bond to one of its atoms is too low, by up to about half where that atom is much the lighter. Reactants and products are each at their lowest found, and apart, from runs that aren't among those timed here. Atoms count as bonded within 1.22 times the sum of their covalent radii plus 0.1 Å, and hollows of different stacking aren't told apart.", "search": "The learned potential PET-MAD began 18 scans and 40 guesses with the bonds half made, and refined the lowest, which it also tried at 24 other places. Another learned potential climbed from 32 copies of the lowest tops. DFT tried 3 of the lowest paths, and a lower one may exist. Moves between sites and conformers are taken to be faster than the step. One calculator jumped between all these structures, which is the likely cause of any warning on its trajectory's energy.", "known_errors": ["Against 15 barriers of small molecules on Ru, Rh, Ir and NiAl, derived from measurements (three are those of functionals that match molecular beams, one of them RPBE), the mean absolute error was 0.41 eV (46% of the mean size) in rev-vdW-DF2, 0.50 (55%) in r²SCAN+rVV10, 0.35 (39%) in optB88-vdW and 0.16 (18%) in RPBE. On average rev-vdW-DF2 put the 7 from the gas 0.56 eV (77%) too low, the 5 splittings on the surface 0.29 eV (31%) too low and the 3 recombinations 0.28 eV (22%) too high. In rev-vdW-DF2, 29 differences between them of over 0.2 eV (0.87 on average) were 58% off, and 86% had the right sign. So rev-vdW-DF2 missed our pass mark (0.2 eV and 25%, with differences under 50% off and 85% right in sign). RPBE met it. Trends between faces are barely tested. No measured case had a halogen, a precursor or a large ligand, or was on Mo or a silicide.", "A random 162 steps were searched again on PET-MAD alone, about three times as hard and from another seed. In rev-vdW-DF2 its top was over 0.1 eV lower (about 14% of a typical barrier) in 24, and that much higher in 11. Only 10 of the lower ones were converged saddles that lead to the products, and those were at most 0.5 eV lower.", "As a test of the program alone, VASP made r²SCAN+rVV10 single points on the same structures for 1099 steps of smaller fragments without spin. Its barriers differed from our DFT code's by a mean 0.004 eV (0.6% of their mean size), and by at most 0.03."], "outcome": "The top is a saddle that was converged on DFT's forces, with a negative curvature along its mode. DFT relaxations from its two sides gave the structures before and after it. Those could stop at 0.05 eV/Å, so either may be a shelf and no true minimum. The saddle's mode hardly changes the reacting Si–Cl distance, so it's mainly another motion, such as a turn, a slide or an approach to the slab.", "top_above_the_reactants_eV": {"rev-vdW-DF2": 0.02, "r²SCAN+rVV10": 0.03, "optB88-vdW": 0.02, "RPBE": 0.02, "range": "0.01 eV, of values near zero (0.01 eV without RPBE)"}, "reaction_energy_eV": {"rev-vdW-DF2": -1.55, "r²SCAN+rVV10": -1.64, "optB88-vdW": -1.6, "RPBE": -1.57, "range": "0.09 eV, 6% of their mean size (0.09 eV without RPBE)", "signs": "agree"}, "rates": {"about": "By transition-state theory, at kT/h over the highest in free energy of the top and the two sides, with no tunnelling, diffusion or count of equivalent paths. Where two fragments meet, a constant is per site, and is to be multiplied by both coverages. The adsorbate's atoms vibrate harmonically on a rigid slab, with imaginary modes and those under 50 cm⁻¹ raised to that, which understates the entropy of what is loosely bound.", "°C": [200, 300, 400], "forward": {"rev-vdW-DF2_zero_point_change_to_the_top_eV": 0.0, "rev-vdW-DF2_prefactor_over_the_top_at_300_°C_per_s": "1.4e+12", "log10_rate_constant_per_s": {"rev-vdW-DF2": [12.0, 12.0, 12.0], "r²SCAN+rVV10": [11.8, 11.9, 11.9], "optB88-vdW": [12.0, 12.0, 12.0], "RPBE": [12.0, 12.0, 12.0], "range": [0.2, 0.1, 0.1], "range_without_RPBE": [0.2, 0.1, 0.1]}}, "backward": {"rev-vdW-DF2_zero_point_change_to_the_top_eV": -0.01, "rev-vdW-DF2_prefactor_over_the_top_at_300_°C_per_s": "1.5e+12", "log10_rate_constant_per_s": {"rev-vdW-DF2": [-4.5, -1.6, 0.4], "r²SCAN+rVV10": [-5.6, -2.5, -0.3], "optB88-vdW": [-5.0, -2.0, 0.1], "RPBE": [-4.7, -1.8, 0.3], "range": [1.1, 0.9, 0.7], "range_without_RPBE": [1.1, 0.9, 0.7]}}}, "in_rev-vdW-DF2": {"apart": {"SiClN(CH3)2*": "C to 1 Sc; N to 1 Sc; Si to 3 Sc and 1 Si", "SiN(CH3)2*": "N to 1 Sc; Si to 4 Sc and 1 Si", "Cl*": "Cl to 2 Sc"}, "along_the_path": {"before": {"eV_against_the_top_on_the_structures_mesh": -0.02, "parting_Si10–Cl11_Å": 2.25, "bonded": "C to 1 Sc; N to 1 Sc; Si to 3 Sc and 1 Si"}, "top": {"eV_against_the_top_on_the_structures_mesh": 0.0, "parting_Si10–Cl11_Å": 2.27, "bonded": "C to 1 Sc; N to 1 Sc; Si to 3 Sc and 1 Si"}, "after": {"eV_against_the_top_on_the_structures_mesh": -1.5, "parting_Si10–Cl11_Å": 4.19, "bonded": "N to 1 Sc; Si to 4 Sc and 1 Si; Cl to 2 Sc"}}, "at_the_top": {"bonds_to_the_slab_Å": {"C1–Sc(s)": [2.67], "N5–Sc(s)": [2.35], "Si10–Si(s)": [2.5], "Si10–Sc(s)": [2.77, 2.82, 3.26]}, "own_bonds_Å": {"C1–N5": 1.48, "N5–C6": 1.47, "N5–Si10": 1.91, "Si10–Cl11": 2.27}, "bader_charge_e": -1.11, "bader_charges_e": {"C1": 0.24, "N5": -1.35, "C6": 0.31, "Si10": 0.45, "Cl11": -0.76}, "work_function_eV": {"clean": 2.93, "with_it": 3.68}, "d_band_centre_of_the_bonded_atoms_when_clean_eV": 1.38, "largest_move_of_a_slab_atom_Å": 0.26, "wavenumbers_cm-1": "42i 59 82 102 136 157 176 192 217 271 290 322 375 428 505 883 1008 1057 1102 1119 1190 1365 1390 1398 1413 1459 1473 2827 2846 2910 2912 2948 2958", "structure_Å": "C1 0.00 0.00 2.84; H2 0.92 -0.61 2.91; H3 -0.30 0.32 3.85; H4 0.22 0.94 2.29; N5 -1.06 -0.76 2.15; C6 -1.25 -2.04 2.85; H7 -0.35 -2.67 2.80; H8 -1.53 -1.87 3.91; H9 -2.11 -2.59 2.43; Si10 -2.67 0.17 1.76; Cl11 -2.77 1.29 3.72; Sc(s) 0.15 -0.30 0.19; Si(s) -2.39 -0.29 -0.68; Sc(s) -2.60 2.37 0.06; Sc(s) -4.95 -0.29 0.16"}}, "run_times": ["a search for a fragment's poses with the learned potential PET-MAD (75 atoms): 1,271 s on 16 vCPUs (Intel Xeon).", "a search for a step's saddles with the learned potential PET-MAD (75 atoms): 1,454 s on 16 vCPUs (Intel Xeon).", "rev-vdW-DF2 search for a saddle and its ends in our DFT code, with the learned potential PET-MAD choosing the steps, 2 runs (75 atoms): 818 to 940 s each on 16 vCPUs (Intel Xeon).", "rev-vdW-DF2 relaxation of a slab in our DFT code (64 atoms): 66 s on 16 vCPUs (Intel Xeon).", "rev-vdW-DF2 single point on a slab in our DFT code, with a search for lower electronic states, 3 runs (64 to 75 atoms): 26 to 635 s each on 16 vCPUs (AMD EPYC, Intel Xeon).", "r²SCAN+rVV10 single point on a slab in our DFT code, with a search for lower electronic states, 2 runs (64 to 75 atoms): 99 to 141 s each on 16 vCPUs (AMD EPYC).", "optB88-vdW single point on a slab in our DFT code, with a search for lower electronic states, 2 runs (64 to 75 atoms): 34 to 101 s each on 16 vCPUs (AMD EPYC, Intel Xeon).", "RPBE single point on a slab in our DFT code, with a search for lower electronic states, 2 runs (64 to 75 atoms): 42 to 48 s each on 16 vCPUs (Intel Xeon).", "searches for saddles and their ends with a learned potential, and not DFT (75 atoms): 43 s on one shared H100.", "rev-vdW-DF2 force constants of an adsorbate by finite differences in our DFT code, 2 runs (75 atoms): 763 to 977 s each on 16 vCPUs (AMD EPYC, Intel Xeon)."]}